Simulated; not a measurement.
{"formula": "HfAl2", "space_group": "P6_3/mmc", "property": "relaxed structure and ground state", "method": {"name": "rev-vdW-DF2", "program": "VASP 6.6.1", "in_general": "The crystal is relaxed with density functional theory in VASP, a plane-wave PAW code, using rev-vdW-DF2, a nonlocal van der Waals functional, with spin. DFT starts from a learned potential's guess (PET-MAD or PET-OMat) where that lies near the starting structure, and from the starting structure too where the guess goes far. A few collinear magnetic orders are tried wherever a moment survives, and the relaxation keeps the starting symmetry unless such an order lowers it. All this is at 0 K, for perfectly ordered crystals, without zero-point energy, spin–orbit coupling or a Hubbard U. VASP gives the energies, forces and stresses, and our own optimiser moves the atoms and the cell, with the stress corrected for the finite cutoff."}, "values": {"volume_Å3_per_atom": 17.11, "density_g_per_cm3": 7.52, "formation_energy_eV_per_atom": -0.44, "band_gap_eV": 0.0, "magnetic_order": "none"}, "structure": {"cell": {"a": 5.23, "c": 8.667}, "sites": [["Hf", "4f", "1/3", "2/3", 0.0643], ["Al", "2a", 0, 0, 0], ["Al", "6h", 0.8291, 0.6582, 0.25]], "relaxed_in": "rev-vdW-DF2", "starting_structure": "a calculated one from the Materials Project", "before_relaxation": {"space_group": "P6_3/mmc", "cell": {"a": 5.221, "c": 8.656}, "sites": [["Hf", "4f", "1/3", "2/3", 0.0648], ["Al", "2a", 0, 0, 0], ["Al", "6h", 0.8293, 0.6586, 0.25]]}}, "notes_on_the_results": {"notes": ["Relaxed HfAl₂: space group P6_3/mmc, 12 atoms in the primitive cell, 17.11 Å³ per atom, 7.52 g/cm³", "Neighbours: Hf has 12 Al (9 at 3.07 and 3 at 3.10 Å) and 4 Hf at 3.22 Å. Al1 has 6 Al at 2.66 Å and 6 Hf at 3.07 Å [icosahedron]. Al2 has 6 Al (2 at 2.55, 2 at 2.66 and 2 at 2.68 Å) and 6 Hf (4 at 3.07 and 2 at 3.10 Å) [icosahedron].", "Formation energy: −0.440 eV per atom, from hcp Hf (space group P6_3/mmc) and fcc Al (space group Fm-3m).", "Magnetism: no moments. No lower state came from starting with parallel spins.", "Band gap (rev-vdW-DF2): none, so it is a metal. The density of states at the Fermi level, averaged over about 0.1 eV, is 0.33 per eV per atom."]}, "run_times": {"this_calculation": ["VASP, rev-vdW-DF2 single point, 4 runs (12 atoms): from 61 s (320 k-points) to 3.5 min (144 k-points, spin-polarised, light settings) on 16 vCPUs (AMD EPYC), summing to 7.1 min.", "The learned potential PET-OMat, finite-difference Hessian to precondition DFT's relaxation, 2 runs (12 atoms): 10 to 12 s each on 4 vCPUs.", "VASP, rev-vdW-DF2 relaxation, 2 runs (12 atoms): 2.2 min (320 k-points, 3 steps) and 3.0 min (144 k-points, 4 steps) on 16 vCPUs (AMD EPYC).", "VASP, rev-vdW-DF2 single point with band energies (12 atoms, 320 k-points, bands at 280 k-points): 3.5 min on 16 vCPUs (AMD EPYC).", "Together these used 4.2 vCPU-hours."]}}